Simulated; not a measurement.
{"property": "energy of a planar fault", "host": "Rh", "host_structure": "fcc", "fault": "coherent twin boundary on (1 1 1)", "series": ["The coherent twin boundary on (1 1 1) in fcc crystals", "Planar faults in fcc Rh"], "definition": "The energy is the excess over the perfect crystal, for each unit of the fault's area.", "method": "r²SCAN, with plane waves and PAW, in a periodic cell of 16 atoms with no vacuum, and two boundaries in its 35 Å. The stacking defines the structure, so none was searched for. The atoms and the cell relaxed along the normal, keeping the threefold symmetry. The plane waves faded out smoothly about a cutoff of 450 eV, with Gaussian smearing of 0.2 eV, and energies are taken to zero width. It was relaxed on 23×23×2 k-points, and its energy is on 41×41×3. The DFT code's search for lower electronic states ran on each final structure, and included magnetic ones. PBEsol, RPBE and LDA repeated it as single points on r²SCAN's structures, at 360, 360 and 360 eV. The structures were scaled by 0.995 for PBEsol, 1.014 for RPBE and 0.988 for LDA, which brings the pure host to that functional's own volume. There is no spin–orbit coupling, and no vibration or temperature. Neighbours are listed out to 3.28 Å, or to 1.22 times the nearest one's distance if that is more.", "known_errors": "Against measured intrinsic faults in eight fcc metals, three of them from compilations, the median error was 7% (11 mJ/m²) in r²SCAN, 9% in PBEsol and 21% in RPBE. Other stackings weren't checked, nor any hcp metal but Co. Cells half as long again moved 14 faults' energies by 1.2 mJ/m² (0.5%) on average, and at most by 9 (2.5%). A metal's expansion is an estimate, corrected by the finer mesh's stress and a guessed stiffness, and can differ by 0.05 Å from its relaxed structure's.", "fault_energy_mJ_per_m2": {"r2SCAN": 118, "PBEsol": 107, "RPBE": 92.5, "LDA": 112}, "agreement": "The methods agree on the sign. They span 25.5, or 24% of their mean size.", "at_the_fault_r2SCAN": {"energy_for_each_cell_of_the_plane_meV": 45.9, "area_of_that_cell_ang2": 6.26, "on_the_coarser_mesh_mJ_per_m2": 116, "expansion_along_the_normal_ang": 0.0, "before_relaxing_mJ_per_m2": 120, "layers_by_cubic_or_hexagonal_stacking": "cccchccccccchccc", "nearest_inequivalent_atoms": [{"element": "Rh", "height_ang": -4.39, "stacking": "cubic", "neighbours_ang": "3 Rh at 2.682, 9 Rh at 2.688", "bader_charge_e": 0.0}, {"element": "Rh", "height_ang": -2.2, "stacking": "cubic", "neighbours_ang": "3 Rh at 2.682, 6 Rh at 2.688, 3 Rh at 2.693", "bader_charge_e": 0.01}, {"element": "Rh", "height_ang": 0.0, "stacking": "hexagonal", "neighbours_ang": "6 Rh at 2.688, 6 Rh at 2.693", "bader_charge_e": -0.01}]}, "perfect_crystal_r2SCAN": {"space_group": "Fm-3m (225)", "unstrained_cell_to_which_the_indices_refer": {"a_ang": 3.801, "b_ang": 3.801, "c_ang": 3.801, "alpha": 90.0, "beta": 90.0, "gamma": 90.0}, "bulk_modulus_at_fixed_shape_and_sites_GPa": 281, "atoms": [{"element": "Rh", "neighbours_ang": "12 Rh at 2.688", "bader_charge_e": 0.0}]}, "structure_r2SCAN": {"space_group": "P6_3/mmc (194)", "cell_ang": [[2.688, 0.0, 0.0], [1.344, 2.328, 0.0], [0.0, 0.0, 35.118]], "atoms_ang": ["Rh 0.000 0.000 -0.002", "Rh 2.688 1.552 2.193", "Rh 1.344 0.776 4.389", "Rh 0.000 0.000 6.576", "Rh 2.688 1.552 8.777", "Rh 0.000 0.000 10.978", "Rh 1.344 0.776 13.166", "Rh 2.688 1.552 15.362", "Rh 0.000 0.000 17.557", "Rh 1.344 0.776 19.752", "Rh 2.688 1.552 21.948", "Rh 0.000 0.000 24.135", "Rh 1.344 0.776 26.336", "Rh 0.000 0.000 28.538", "Rh 2.688 1.552 30.725", "Rh 1.344 0.776 32.921"]}, "run_times": ["r²SCAN relaxation of the perfect crystal, in the DFT code (1 atoms): 13 s on 8 vCPUs (AMD EPYC).", "r²SCAN relaxation of a fault, with single points of it and of the perfect crystal, in the DFT code (16 atoms): 461 s on 16 vCPUs (AMD EPYC).", "PBEsol search for the perfect crystal's volume, in the DFT code (1 atoms): 7 s on 8 vCPUs (AMD EPYC).", "PBEsol single points on r²SCAN's structures, in the DFT code (16 atoms): 120 s on 16 vCPUs (AMD EPYC).", "RPBE search for the perfect crystal's volume, in the DFT code (1 atoms): 8 s on 8 vCPUs (AMD EPYC).", "RPBE single points on r²SCAN's structures, in the DFT code (16 atoms): 131 s on 16 vCPUs (AMD EPYC).", "LDA search for the perfect crystal's volume, in the DFT code (1 atoms): 5 s on 8 vCPUs (AMD EPYC).", "LDA single points on r²SCAN's structures, in the DFT code (16 atoms): 109 s on 16 vCPUs (AMD EPYC)."]}